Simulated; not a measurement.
{"formula": "RbYGeS4", "space_group": "P2_1/m", "property": "band gap", "method": {"name": "HSE06, without phonons or spin–orbit coupling, but for the values that name the coupling", "program": "dft", "known_error": "In our tests on 150 semiconductors to which it gave 1 to 4 eV, HSE06 missed the measured gap by 0.3 eV on average, and was up to about 1 eV too narrow in ionic ones."}, "notes": ["Coordinates of k are in the reciprocal axes of the conventional cell."], "values": {"band_gap_eV": 3.14, "gap_type": "indirect", "valence_top_at": "Γ", "conduction_bottom_at": "zone-boundary point k = (0.5, 0, 0)", "least_direct_gap_eV": 3.26, "least_direct_gap_at": "Γ", "band_gap_with_spin_orbit_eV": 3.14}, "structure": {"cell": {"a": 6.428, "b": 6.647, "c": 8.896, "beta": 108.49}, "sites": [["Rb", "2e", 0.2437, 0.25, 0.4406], ["Y", "2e", 0.2722, 0.25, 0.9487], ["Ge", "2e", 0.7213, 0.25, 0.829], ["S", "2e", 0.9187, 0.25, 0.67], ["S", "2e", 0.9357, 0.25, 0.0765], ["S", "4f", 0.4896, 0.506, 0.7942]], "relaxed_in": "r²SCAN+rVV10", "starting_structure": "a calculated one from the Alexandria database"}, "ground_state": {"method": "r²SCAN+rVV10", "program": "dft", "energy_above_hull_meV_per_atom": 0, "band_gap_eV": 2.5, "magnetic_order": "none"}, "notes_on_the_results": {"notes": ["Spin–orbit coupling doesn't change the gap in r²SCAN on this structure, and so is taken not to change HSE06's."]}, "run_times": {"this_property": ["HSE06 single point with band energies (14 atoms, 24 k-points, bands at 4 k-points): 14 s on 16 vCPUs (Intel Xeon).", "r²SCAN single point (14 atoms, 24 k-points): 10 s on 4 vCPUs (Intel Xeon).", "r²SCAN single point (14 atoms, 120 k-points): 8 s on 16 vCPUs (Intel Xeon).", "r²SCAN single point with band energies (14 atoms, 24 k-points, bands at 75 k-points): 10 s on 16 vCPUs (Intel Xeon).", "r²SCAN single point with band energies (14 atoms, 24 k-points, bands at 22 k-points): 15 s on 4 vCPUs (Intel Xeon).", "r²SCAN+SOC single point with band energies (14 atoms, 24 k-points, with a search for the band edges over many further k-points): 19 s on 16 vCPUs (Intel Xeon).", "Together these used 15 vCPU-minutes.", "Of these, the runs added for a study of the band edges with spin–orbit coupling (methods run: r²SCAN, r²SCAN+SOC) used 12 vCPU-minutes.", "A calculation may also rest on runs that weren't added for it."]}}